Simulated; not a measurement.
{"formula": "CsTlPbBr6", "space_group": "P312", "property": "refractive index and optical absorption", "method": {"name": "r²SCAN+rVV10 by independent particles, moved to HSE06's gap, without excitons, local fields, phonons or spin–orbit coupling", "program": "dft", "known_error": "In our tests on 54 crystals with direct gaps over 1.2 eV, it missed the refractive index measured below the gap by 3% on average, while Abbe numbers were about a quarter too high, and absorption near the edge was often only half the measured."}, "notes": ["If p, d or f levels of Tl and Pb form a band edge, spin–orbit coupling mixes them, which can brighten a weak or forbidden transition, though not one that parity forbids.", "The onsets share the error of HSE06's gap. In our tests on 150 semiconductors to which it gave 1 to 4 eV, HSE06 missed the measured gap by 0.3 eV on average, and was up to about 1 eV too narrow in ionic ones.", "Coordinates of k are in the reciprocal axes of the conventional cell.", "The remaining notes are on the crystal's structure and ground state.", "The gap of a halide in r²SCAN+rVV10 is typically 25 to 35% too narrow, by our tests."], "caution": "Some of these results are doubtful; see the notes after them.", "values": {"refractive_index_at_long_wavelengths": 1.93, "electronic_permittivity": 3.71, "refractive_index_at_589_nm": 2.03, "refractive_index_at_589_nm_by_polarisation": {"across c": 2.05, "along c": 2.0}, "birefringence_at_long_wavelengths": 0.027, "birefringence_at_589_nm": 0.044, "abbe_number": null, "onset_of_direct_absorption_at_1_per_μm_eV": 2.49, "onset_above_band_gap_eV": 0.28, "onset_of_direct_absorption_at_10_per_μm_eV": 3.28, "direct_absorption_at_589_nm_per_μm": 0, "efficiency_of_an_ideal_solar_cell_0.5_μm_thick_by_direct_absorption_percent": 5.5}, "structure": {"cell": {"a": 7.585, "c": 7.463}, "sites": [["Cs", "1a", 0, 0, 0], ["Tl", "1d", "1/3", "2/3", 0.5], ["Pb", "1f", "2/3", "1/3", 0.5], ["Br", "6l", 0.0255, 0.3917, 0.2782]], "relaxed_in": "r²SCAN+rVV10", "starting_structure": "a calculated one from the Alexandria database"}, "ground_state": {"method": "r²SCAN+rVV10", "program": "dft", "energy_above_hull_meV_per_atom": 65, "magnetic_order": "none"}, "notes_on_the_results": {"notes": ["Every transition is moved up by 0.60 eV, which makes the least direct gap 2.49 eV, as in HSE06. The band gap in HSE06 is 2.20 eV, and without phonons nothing is absorbed between the two.", "The transition across r²SCAN+rVV10's least direct gap, at a point near k = (0.63, −0.3, 0.43), is weak: its Kane energy 2|p|²/m is 0.05 eV, as a mean over polarisations (0.08 across c and 0.00 along c). The first transition at that point whose mean Kane energy is 1 eV or more lies 2.58 eV higher.", "The polarisations' onsets lie close together: their spread, from where one reaches 1 per μm to where all do, is 0.04 eV.", "Up to 9 eV, the mean ε₂, smoothed by 0.1 eV, has 7 peaks, of which the lowest in energy and the most prominent are 1.6 at 3.4 eV, 5.1 at 5.0 eV, 5.0 at 5.7 eV and 4.0 at 8.1 eV.", "The mean index doesn't rise from 656 nm to 486, where it is 2.01 and 1.92, so it has no Abbe number.", "Sunlight (AM1.5G) offers 10.6 mA/cm² above the band gap of 2.20 eV, of which a film 500 nm thick on a mirror, with no reflection at its front, absorbs 3.2 by direct transitions. With only the radiative loss of a perfect absorber with that gap, a film's efficiency would be 5.5%.", "Spin–orbit coupling, which is left out, narrows the least direct gap by 0.08 eV, and may move the onsets by as much."]}, "run_times": {"this_property": ["HSE06 single point with band energies (9 atoms, 3×3×3 k-mesh, bands at 6 k-points): 35 s on 16 vCPUs (Intel Xeon).", "r²SCAN+rVV10 single point with independent-particle optics (9 atoms, 4×4×4 k-mesh, 101 bands, k·p interpolation between the k-points): 62 s on 4 vCPUs (Intel Xeon).", "r²SCAN+rVV10 single point with independent-particle optics (9 atoms, 4×4×4 k-mesh, 1 k-point for the optics, 21 empty bands): 58 s on 4 vCPUs (Intel Xeon).", "Together these used 17 vCPU-minutes."]}}